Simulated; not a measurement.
{"formula": "LaCo9Ge4", "space_group": "I4/mcm", "property": "relaxed structure and formation energy", "method": {"name": "r²SCAN", "program": "dft", "known_error": "On magnetic metals in our tests, it missed measured formation enthalpies by 0.08 eV per atom and volumes by 2% on average. Its competing phases and elements may have used any of our builds. Put on one zero, their energies agreed within 0.13 meV per atom in nine of ten, but about one magnetic run in fifty ended in another state."}, "notes": ["A learned potential took the relaxation's first steps, and DFT finished it. No distortion of lower symmetry was looked for, except any that an order of spins or orbitals brings, so the crystal may be unstable against one.", "The hull is built from a list of measured and predicted phases of these elements, in the same method. Most of those were relaxed by a learned potential and then loosely by DFT, which in a few left the potential's cell as it was.", "In our tests the cohesive energies of 22 transition metals missed by 0.4 eV per atom on average, and a compound carries its elements' errors in proportion.", "The states at the Fermi level are averaged over about 0.1 eV.", "A label such as Co1 counts that element's sites, in the structure's order.", "The formation energy is relative to double hcp La, ferromagnetic fcc Co (lower in r²SCAN than its usual form) and diamond Ge.", "Our list of phases has no other structure of this formula, so none was compared.", "r²SCAN puts the magnetic metals Cr, Fe and Co too low in energy beside many of their compounds, so one that has been made can seem unstable, most of all where that element is among its competing phases. In our tests, the formation energies of CoSb, Co₂P, Zr₂Co, HfCo₂, FeGe, FeSi and Cr₃Si lay about 0.1 to 0.2 eV per atom above measured ones, but those of Pt's alloys with Cr or Fe (CrPt₃, FePt, FePt₃ and Fe₃Pt) lay about as far below.", "r²SCAN can give a metal moments that are too large, or that the real one lacks, and can choose the wrong order."], "structure": {"cell": {"a": 7.914, "c": 11.944}, "sites": [["La", "4a", 0, 0, 0.25], ["Co", "4d", 0, 0.5, 0], ["Co", "16k", 0.0624, 0.1983, 0], ["Co", "16l", 0.118, 0.618, 0.3247], ["Ge", "16l", 0.1755, 0.6755, 0.1288]], "relaxed_in": "r²SCAN", "before_relaxation": {"source": "a calculated one from the Alexandria database", "space_group": "I4/mcm", "cell": {"a": 7.913, "c": 11.858}, "sites": [["La", "4a", 0, 0, 0.25], ["Co", "4d", 0, 0.5, 0], ["Co", "16k", 0.0658, 0.1997, 0], ["Co", "16l", 0.1225, 0.6225, 0.3227], ["Ge", "16l", 0.1729, 0.6729, 0.1251]]}}, "values": {"formation_energy_eV_per_atom": -0.197, "energy_above_hull_meV_per_atom": 25, "cohesive_energy_eV_per_atom": 4.62, "band_gap_eV": 0.0, "states_at_fermi_level_per_eV_per_atom": 0.61, "unenhanced_sommerfeld_coefficient_mJ_per_K2_per_mol_of_atoms": 1.44, "density_g_per_cm3": 8.52, "volume_Å3_per_atom": 13.36, "magnetic_order": "ferromagnetic", "kind_of_order_is_decided_in_this_method": true, "net_moment_μB_per_formula_unit": 13.25, "dimensions_of_bonding": 3, "is_polar": false, "nearest_neighbours_Å": {"Co–Co": 2.33, "Co–Ge": 2.38, "La–Ge": 3.26}, "neighbours": {"La": "8 Ge at 3.26 Å and 16 Co (8 at 3.29 and 8 at 3.41 Å)", "Co1": "8 Co (4 at 2.44 and 4 at 2.47 Å) and 4 Ge at 2.50 Å [icosahedron]", "Co2": "6 Co at 2.33 to 2.68 Å, 4 Ge (2 at 2.59 and 2 at 2.63 Å) and 2 La at 3.41 Å [1 more Co at 3.29 Å]", "Co3": "4 Ge (1 at 2.38 and 3 at 2.43 Å), 6 Co at 2.47 to 2.64 Å and 2 La at 3.29 Å", "Ge": "9 Co at 2.38 to 2.63 Å, 1 Ge at 3.08 Å and 2 La at 3.26 Å"}, "lowest_mixture_of_other_formulas": [{"formula": "LaCo2Ge2", "space_group": "I4/mmm", "share_of_atoms": 0.357, "formation_energy_eV_per_atom": -0.537, "structure_is_from": "the Materials Project"}, {"formula": "Co", "share_of_atoms": 0.357}, {"formula": "CoGe", "space_group": "Pnma", "share_of_atoms": 0.286, "formation_energy_eV_per_atom": -0.104, "structure_is_by_analogy": true}], "energy_above_that_mixture_meV_per_atom": 25}, "notes_on_the_results": {"notes": ["The relaxed crystal is itself among the listed phases, one built by analogy with a form of LaCo₉Si₄."]}, "run_times": {"relaxation_and_ground_state": ["The learned potential PET-OMat, first guess at the structure, which DFT may not use (28 atoms): 12 s on 4 vCPUs (AMD EPYC).", "r²SCAN single point, 2 runs (28 atoms): 34 s (5×5×5 k-mesh, light settings) and 43 s (3×3×3 k-mesh, spin-polarised) on 4 vCPUs (Intel Xeon).", "r²SCAN single point, 25 runs (spin-polarised): from 17 s (28 atoms, 5×5×5 k-mesh, light settings) to 7.9 min (112 atoms, 100 k-points) on 16 vCPUs, summing to 29 min.", "r²SCAN relaxation, 6 runs (spin-polarised): from 52 s (28 atoms, 5×5×5 k-mesh, 5 steps) to 4.5 min (112 atoms, 32 k-points, 5 steps) on 16 vCPUs (Intel Xeon), summing to 13 min.", "r²SCAN single point with band energies (28 atoms, 300 k-points, bands at 70 k-points, spin-polarised): 59 s on 16 vCPUs (AMD EPYC).", "Together these used 12 vCPU-hours."]}}